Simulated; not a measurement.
{"formula": "NdAuO3", "space_group": "Pbcm", "property": "effective masses", "method": {"name": "r²SCAN without spin–orbit coupling or phonons, as the bare bands' conductivity masses, averaged over each edge's carriers at 300 K", "program": "Our DFT code and BoltzTraP2 26.3.1", "known_error": "We have no test on the edges of a gap that may lie between d levels, whose masses depend strongly on the functional."}, "notes": ["A carrier's mass is the harmonic mean over directions.", "The distance to the next band is the least at one k-point, among the states within 0.1 eV of the edge.", "Spin–orbit coupling on its heavy atoms can change the masses markedly.", "Real 4f levels, which are left out, can lie within the gap, and then take the place of a band edge.", "Coordinates of k are in the reciprocal axes of the conventional cell.", "The remaining notes are on the crystal's structure and ground state.", "Nd is calculated as trivalent, with its 4f electrons held in the core, so their moment and levels are left out. Its PAW file is pslibrary's, regenerated with an added f projector that was set by agreement with VASP.", "The gap in r²SCAN is usually too narrow, but the 4f levels that are left out, above all Pr's and Tb's, can really lie inside a wide gap, and make the real one narrower still.", "The ground state's values with spin–orbit coupling are our DFT code's without it, plus the changes that VASP finds in r²SCAN, since our DFT code can't add it with our PAW files that hold 4f electrons in the core."], "values": {"electron_mass_mₑ": 2.6, "electron_masses_by_direction_mₑ": {"along c": 1.1, "along a": 8.1, "along b": 9.0}, "electron_density_of_states_mass_mₑ": 8.3, "effective_density_of_conduction_states_at_300_K_per_cm3": 6e+20, "conduction_bottom_at": "near k = (0, 0, 0.36)", "distance_to_the_next_conduction_band_eV": 0.0, "hole_mass_mₑ": 1.7, "hole_masses_by_direction_mₑ": {"along b": 1.1, "along c": 1.2, "along a": 10}, "hole_density_of_states_mass_mₑ": 3.6, "effective_density_of_valence_states_at_300_K_per_cm3": 1.7e+20, "valence_top_at": "near k = (0, 0, 0.36)", "distance_to_the_next_valence_band_eV": 0.0}, "structure": {"cell": {"a": 3.974, "b": 12.92, "c": 5.653}, "sites": [["Nd", "4d", 0.2361, 0.0805, 0.25], ["Au", "4d", 0.4344, 0.8299, 0.25], ["O", "4c", 0.3167, 0.25, 0], ["O", "8e", 0.2441, 0.5783, 0.5045]], "relaxed_in": "r²SCAN", "starting_structure": "a calculated one from the Alexandria database"}, "ground_state": {"method": "r²SCAN", "program": "our DFT code", "energy_above_hull_meV_per_atom": 0, "magnetic_order_without_4f_moments": "none"}, "run_times": {"this_property": ["Our DFT code, r²SCAN single point with band energies, 6 runs (20 atoms, 32 k-points): from 6 s (bands at 50 k-points) to 55 s (bands at 251 k-points) on 16 vCPUs, summing to 3.4 min.", "Our DFT code, r²SCAN single point with band energies (20 atoms, 32 k-points, bands at 2 k-points): 13 s on 4 vCPUs (Intel Xeon).", "BoltzTraP2, band interpolation and Boltzmann transport (20 atoms, 8 bands, 784 irreducible k-points): 25 s on 4 vCPUs (AMD EPYC).", "Together these used 57 vCPU-minutes."]}}